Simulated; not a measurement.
{"series": "Capture at the levels of Sn_Hf–H_i in monoclinic HfO₂", "what_changes": "the charge", "about": "These values are gathered from the members' own records, and the series may have further members that aren't given here. A pair of members is compared in the methods that have both. The methods disagree on it if two put it in opposite orders, each by more than any stated margin, and it's otherwise too close to tell if one is within that margin. Signs are counted likewise. A percentage is null where the mean size is within the margin. Agreement between methods doesn't show that they're right.", "quantities": [{"quantity": "the level above the valence band, in eV", "methods_and_checks": ["DFT, in supercells of 120 to 224 sites, with the screened hybrid HSE06, r²SCAN with 1/ε∞ of exact exchange (DD-r²SCAN), the middle-range hybrid HISS and plain r²SCAN. Each has its own band edges and its own curves, along the line between the two charges' minima. A small v is a vacancy. HSE06's levels passed their lab check, missing 55 measured ones, mostly in Si, Ge and GaN, by 0.13 eV on average (10% of the gap), while HISS's and r²SCAN's failed it. HSE06's differences within a host missed by 0.14 eV, nearly their own mean size, its only three in oxides were about 0.4 eV too shallow, and no gate oxide or silicon nitride was checked."], "members": [{"member": "(+1/0)", "note": "0 is never the stable charge.", "HSE06": 4.46, "DD-r²SCAN": 5.02, "HISS": 5.21, "r²SCAN": 3.7}, {"member": "(-2/-3)", "note": "-2 is never the stable charge. Its own record has further notes.", "HSE06": 4.37, "DD-r²SCAN": 4.89, "HISS": 5.04, "r²SCAN": 3.68}], "agreement": {"margin": 0.03, "all methods": {"on_each_member's_sign": {"disagree": 0}, "on_each_pair's_order": {"agree": 0, "disagree": 0}}, "DD-r²SCAN against HSE06": {"on_each_member's_sign": {"disagree": 0}, "on_each_pair's_order": {"disagree": 0}, "mean_difference": 0.54, "mean_absolute_difference_as_percent_of_the_mean_size": 12.2, "mean_absolute_difference_in_changes_between_members_as_percent_of_their_mean_size": 44.4}, "HISS against HSE06": {"on_each_member's_sign": {"disagree": 0}, "on_each_pair's_order": {"disagree": 0}, "mean_difference": 0.71, "mean_absolute_difference_as_percent_of_the_mean_size": 16.1, "mean_absolute_difference_in_changes_between_members_as_percent_of_their_mean_size": 88.9}, "r²SCAN against HSE06": {"on_each_member's_sign": {"disagree": 0}, "on_each_pair's_order": {"agree": 0, "disagree": 0}, "mean_difference": -0.725, "mean_absolute_difference_as_percent_of_the_mean_size": 16.4, "mean_absolute_difference_in_changes_between_members_as_percent_of_their_mean_size": 77.8}}}, {"quantity": "the mean of the two charges' relaxation energies, in eV", "methods_and_checks": ["DFT, in supercells of 120 to 224 sites, with the screened hybrid HSE06, r²SCAN with 1/ε∞ of exact exchange (DD-r²SCAN), the middle-range hybrid HISS and plain r²SCAN. Each has its own band edges and its own curves, along the line between the two charges' minima. A small v is a vacancy. These missed their lab check: 20 in HSE06, mostly in GaN, were too large by 0.17 eV on average (53% of their mean), as an offset and not a factor, though changes within a host were good to 28%."], "members": [{"member": "(+1/0)", "note": "0 is never the stable charge. r²SCAN's rests on an extended curve.", "HSE06": 1.25, "DD-r²SCAN": 1.33, "HISS": 1.42, "r²SCAN": 1.11}, {"member": "(-2/-3)", "note": "-2 is never the stable charge. Its own record has further notes.", "HSE06": 1.21, "DD-r²SCAN": 1.27, "HISS": 1.34, "r²SCAN": 1.12}], "agreement": {"margin": 0.03, "all methods": {"on_each_member's_sign": {"disagree": 0}, "on_each_pair's_order": {"agree": 0, "disagree": 0}}, "DD-r²SCAN against HSE06": {"on_each_member's_sign": {"disagree": 0}, "on_each_pair's_order": {"disagree": 0}, "mean_difference": 0.07, "mean_absolute_difference_as_percent_of_the_mean_size": 5.7, "mean_absolute_difference_in_changes_between_members_as_percent_of_their_mean_size": 50.0}, "HISS against HSE06": {"on_each_member's_sign": {"disagree": 0}, "on_each_pair's_order": {"disagree": 0}, "mean_difference": 0.15, "mean_absolute_difference_as_percent_of_the_mean_size": 12.2, "mean_absolute_difference_in_changes_between_members_as_percent_of_their_mean_size": 100.0}, "r²SCAN against HSE06": {"on_each_member's_sign": {"disagree": 0}, "on_each_pair's_order": {"agree": 0, "disagree": 0}, "mean_difference": -0.115, "mean_absolute_difference_as_percent_of_the_mean_size": 9.3, "mean_absolute_difference_in_changes_between_members_as_percent_of_their_mean_size": 125.0}}}, {"quantity": "the classical barrier to capturing an electron, in eV, where the level is in the gap and the curves give one under 2.5", "methods_and_checks": ["DFT, in supercells of 120 to 224 sites, with the screened hybrid HSE06, r²SCAN with 1/ε∞ of exact exchange (DD-r²SCAN), the middle-range hybrid HISS and plain r²SCAN. Each has its own band edges and its own curves, along the line between the two charges' minima. A small v is a vacancy. These missed their lab check: half of 16 in HSE06 were 0.12 to 2.3 eV where the measured activation energy is under 0.09, so a high one doesn't show that the real capture is slow."], "members": [{"member": "(+1/0)", "note": "0 is never the stable charge. HSE06's, DD-r²SCAN's, HISS's and r²SCAN's rest on an extended curve.", "HSE06": 0.01, "DD-r²SCAN": 0.05, "HISS": 0.0, "r²SCAN": 0.0}, {"member": "(-2/-3)", "note": "-2 is never the stable charge. Its own record has further notes.", "HSE06": 0.01, "DD-r²SCAN": 0.05, "HISS": 0.01, "r²SCAN": 0.01}], "agreement": {"margin": 0.03, "all methods": {"on_each_member's_sign": {"agree": 0, "disagree": 0}, "on_each_pair's_order": {"agree": 0, "disagree": 0}}, "DD-r²SCAN against HSE06": {"on_each_member's_sign": {"agree": 0, "disagree": 0}, "on_each_pair's_order": {"agree": 0, "disagree": 0}, "mean_difference": 0.04, "mean_absolute_difference_as_percent_of_the_mean_size": null, "mean_absolute_difference_in_changes_between_members_as_percent_of_their_mean_size": null}, "HISS against HSE06": {"on_each_member's_sign": {"agree": 0, "disagree": 0}, "on_each_pair's_order": {"agree": 0, "disagree": 0}, "mean_difference": -0.005, "mean_absolute_difference_as_percent_of_the_mean_size": null, "mean_absolute_difference_in_changes_between_members_as_percent_of_their_mean_size": null}, "r²SCAN against HSE06": {"on_each_member's_sign": {"agree": 0, "disagree": 0}, "on_each_pair's_order": {"agree": 0, "disagree": 0}, "mean_difference": -0.005, "mean_absolute_difference_as_percent_of_the_mean_size": null, "mean_absolute_difference_in_changes_between_members_as_percent_of_their_mean_size": null}}}, {"quantity": "the classical barrier to capturing a hole, in eV, where the level is in the gap and the curves give one under 2.5", "methods_and_checks": ["DFT, in supercells of 120 to 224 sites, with the screened hybrid HSE06, r²SCAN with 1/ε∞ of exact exchange (DD-r²SCAN), the middle-range hybrid HISS and plain r²SCAN. Each has its own band edges and its own curves, along the line between the two charges' minima. A small v is a vacancy. These missed their lab check: half of 16 in HSE06 were 0.12 to 2.3 eV where the measured activation energy is under 0.09, so a high one doesn't show that the real capture is slow."], "members": [{"member": "(+1/0)", "note": "0 is never the stable charge."}, {"member": "(-2/-3)", "note": "-2 is never the stable charge. Its own record has further notes. HSE06's is over 2.5."}]}]}